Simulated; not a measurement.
{"formula": "InSe", "space_group": "P-6m2", "property": "lattice thermal conductivity", "of": {"temperature_K": 600}, "method": {"name": "the phonons' Boltzmann equation with three-phonon, four-phonon and isotope scattering, and wave-like tunnelling between branches, on forces from r²SCAN+rVV10", "program": "The DFT code, phono3py 4.13 and FourPhonon 1.3, with our own scripts for the force constants", "known_error": "In our test of r²SCAN+rVV10 near 300 K on 14 crystals of layers or chains, and none of molecules, it was typically a factor of 1.4 from the measured value, and mostly too high."}, "notes": ["The conductivity is a mean over directions, for the perfect lattice as it is at 0 K, whether or not that survives to this temperature.", "The force constants were fitted to the forces in 108 randomly displaced supercells, with Born charges found by perturbation theory with r²SCAN.", "Across weak bonds the value is the least sure: in three layered crystals, other random supercells moved it by 11 to 24%, and the ratio of the best direction to the worst by up to 37%.", "The strongest bonds set the cubic forces' share, which says little of a loosely held atom.", "The carriers' medians are weighted by the heat that each mode carries, and that of the free path needn't be the product of the other two. These medians follow whichever modes still carry the heat, so more scattering can raise them.", "The carriers' speed along a direction is only its part that way, and the figures that name no direction are of the mean.", "Branches are counted from the lowest at each wavevector.", "The phonons' mesh has 1,445 wavevectors, and a listed mode's share of the heat is that of all its equivalent wavevectors together. The modes nearest Γ also stand for the longer waves that the mesh misses, so their shares, and those of the lowest frequencies, depend on the mesh. The four-phonon rates are sampled at random, so the lifetime and share of a mode that is scattered mostly that way can be far off.", "Tunnelling between branches is in the conductivity, and is left out of the shares of the heat and of the medians. Tunnelling isn't calculated again for any figure in grains, with one isotope or without four-phonon scattering.", "The grains' walls are taken to scatter every phonon.", "Wavevectors q are in the reciprocal axes of the conventional cell."], "caution": "The crystal's structure or ground state is in some doubt; see the notes after the results.", "values": {"conductivity_W_per_m_K": 3.5, "conductivity_by_axis_W_per_m_K": {"a": 4.8, "b": 4.8, "c": 0.68}, "isotopically_pure_conductivity_W_per_m_K": 3.5, "conductivity_in_100_nm_grains_W_per_m_K": 2.3, "lattice_thermal_diffusivity_mm2_per_s": 2.5, "isochoric_heat_capacity_MJ_per_m3_K": 1.39, "heat_carriers": {"median_free_path_nm": 36, "median_speed_km_per_s": 1.6, "median_lifetime_ps": 19, "percent_of_heat_capacity_that_carries_half_the_heat": 2.3}, "heat_carriers_along_the_best_direction": {"median_speed_km_per_s": 1.3, "median_lifetime_ps": 18, "percent_of_heat_capacity_that_carries_half_the_heat": 1.6}, "heat_carriers_along_the_worst_direction": {"median_speed_km_per_s": 0.96, "median_lifetime_ps": 32, "percent_of_heat_capacity_that_carries_half_the_heat": 0.21}, "frequency_below_which_heat_is_carried_cm-1": {"50%": 39, "90%": 74}, "percent_of_heat_by_frequency_cm-1": {"0 to 20": 13, "20 to 30": 20, "30 to 40": 19, "40 to 50": 17, "50 to 60": 9, "60 to 70": 8, "70 to 80": 8, "80 to 90": 3, "over 90": 2}, "percent_of_heat_by_branch": {"1": 11, "2": 13, "3": 16, "4": 13, "5": 14, "6": 7, "7 to 24": 25}, "modes_that_carry_the_most_heat": [{"branch": 3, "at": "q = (1/17, 0, 0)", "equivalent_wavevectors": 6, "frequency_cm-1": 20, "speed_km_per_s": 3.5, "lifetime_ps": 78, "percent_of_heat": 4.2}, {"branch": 4, "at": "q = (1/17, 0, 1/5)", "equivalent_wavevectors": 12, "frequency_cm-1": 21, "speed_km_per_s": 3.3, "lifetime_ps": 50, "percent_of_heat": 4.0}, {"branch": 2, "at": "q = (1/17, 0, 0)", "equivalent_wavevectors": 6, "frequency_cm-1": 11, "speed_km_per_s": 1.9, "lifetime_ps": 230, "percent_of_heat": 3.6}, {"branch": 2, "at": "q = (1/17, 0, 1/5)", "equivalent_wavevectors": 12, "frequency_cm-1": 12, "speed_km_per_s": 1.8, "lifetime_ps": 86, "percent_of_heat": 2.2}, {"branch": 5, "at": "q = (1/17, 1/17, 1/5)", "equivalent_wavevectors": 12, "frequency_cm-1": 34, "speed_km_per_s": 2.9, "lifetime_ps": 43, "percent_of_heat": 2.1}, {"branch": 5, "at": "q = (2/17, 0, 1/5)", "equivalent_wavevectors": 12, "frequency_cm-1": 39, "speed_km_per_s": 2.9, "lifetime_ps": 32, "percent_of_heat": 1.5}, {"branch": 1, "at": "q = (1/17, 0, 1/5)", "equivalent_wavevectors": 12, "frequency_cm-1": 11, "speed_km_per_s": 1.7, "lifetime_ps": 67, "percent_of_heat": 1.4}, {"branch": 5, "at": "q = (1/17, 1/17, 2/5)", "equivalent_wavevectors": 12, "frequency_cm-1": 35, "speed_km_per_s": 2.7, "lifetime_ps": 29, "percent_of_heat": 1.2}], "heat_capacity_weighted_anharmonic_linewidth_percent_of_frequency": 2.3, "cubic_forces_at_classical_thermal_displacements_percent_of_harmonic": 26, "four_phonon_percent_of_heat_carrying_phonons_scattering": 26, "tunnelling_percent_of_conductivity": 2}, "structure": {"cell": {"a": 4.019, "c": 16.836}, "sites": [["In", "2g", 0, 0, 0.0827], ["In", "2h", "1/3", "2/3", 0.4173], ["Se", "2g", 0, 0, 0.342], ["Se", "2i", "2/3", "1/3", 0.158]], "relaxed_in": "r²SCAN+rVV10", "starting_structure": "a calculated one from the Materials Project"}, "ground_state": {"method": "r²SCAN+rVV10", "program": "dft", "energy_above_hull_meV_per_atom": 0, "magnetic_order": "none"}, "notes_on_the_results": {"notes": ["The conductivity would be 46% higher without four-phonon scattering, and 9% lower in the relaxation-time approximation.", "Our own correction for the longest sound waves, which phono3py's mesh samples poorly, gives 8% of the conductivity.", "A separate calculation of its harmonic spectrum, by frozen waves, found no imaginary mode at its own wavevectors.", "The remaining notes are on the crystal's structure and ground state.", "At its size, the gap in r²SCAN+rVV10 is typically 20 to 40% too narrow, by our tests, and can be under half the real one."]}, "run_times": {"this_property": ["Drawing of randomly displaced supercells: 1 s on 4 vCPUs (Intel Xeon).", "r²SCAN+rVV10 single point, 86 runs: from 6 s (32 atoms, 6 k-points) to 38 s (40 atoms, 24 k-points) on 16 vCPUs, summing to 15 min.", "r²SCAN+rVV10 single point, 26 runs: from 12 s to 28 s (both of those: 24 atoms, 9 k-points) on 4 vCPUs (AMD EPYC), summing to 8.7 min.", "r²SCAN DFPT permittivity and Born charges with their ground state (8 atoms, 128 k-points, 128-point k-mesh for the density and further k-points of its own for the field's response): 21 s on 16 vCPUs (AMD EPYC).", "phono3py and FourPhonon, phonon Boltzmann transport with three-phonon scattering and randomly sampled four-phonon processes, after a fit of force constants to given forces (8 atoms, 1,445 three-phonon q-points): 3.1 min on 16 vCPUs (AMD EPYC).", "Together these used 5.6 vCPU-hours."]}}